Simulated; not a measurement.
{"formula": "Ti5VC6", "space_group": "C2/m", "property": "vacancy", "of": {"defect": "Ti vacancy", "site": ["Ti", "2a", 0, 0, 0], "charge": 0}, "method": {"name": "r²SCAN supercell, relaxed in a fixed cell", "program": "dft", "known_error": "In 25 pure metals the vacancy's energy was 0.3 eV from the measured one on average and up to 1.1 eV off; no alloy or metallic compound was checked, and of magnetic compounds only two oxides, whose O vacancies were 0.3 and 0.9 eV too high."}, "notes": ["It is in a supercell of 96 atoms that repeats every 10.5 Å.", "In the compound the chemical potential of Ti is at most its element's, and wherever it is lower, the vacancy costs less by as much.", "An element's sites are numbered in the order in which the structure lists them."], "values": {"formation_energy_with_its_atom_put_in_its_element_eV": 6.05, "the_same_with_no_atom_moved_eV": 8.61, "may_be_far_lower_in_a_larger_supercell": true, "element_as": "ω-Ti (space group P6/mmm, lower in r²SCAN than its usual form)", "change_of_net_moment_muB": 0.0}, "structure": {"cell": {"a": 5.259, "b": 9.108, "c": 5.26, "beta": 109.47}, "sites": [["Ti", "2a", 0, 0, 0], ["Ti", "4g", 0, 0.333, 0], ["Ti", "4h", 0, 0.1665, 0.5], ["V", "2d", 0, 0.5, 0.5], ["C", "4i", 0.2537, 0, 0.7474], ["C", "8j", 0.2466, 0.3356, 0.7465]], "relaxed_in": "r²SCAN", "starting_structure": "a calculated one from the Alexandria database"}, "ground_state": {"method": "r²SCAN", "program": "dft", "energy_above_hull_meV_per_atom": 6, "magnetic_order": "none"}, "notes_on_the_results": {"notes": ["Of the sites that DFT relaxed, the cheapest is Ti1.", "Relaxing moves the nearest atoms: 6 C by 0.21 to 1.43 Å inwards. That counts only the distance from the site, and the whole move is up to 2.30 Å. The distances that shorten by 0.4 Å or more, to under 3.6 Å, are 4 C–C from 3.06 to 1.49 Å, 1 C–C from 4.35 to 1.50 Å, 2 C–Ti from 3.73 to 2.40 Å, 4 C–Ti from 4.83 to 2.79 Å, 4 C–V from 3.73 to 3.17 Å, 4 C–Ti from 4.83 to 3.54 Å and 6 more, which may include new bonds.", "A learned potential (PET-OMat) gave DFT its first guesses. It also pushed the atoms around this vacancy to look for other minima, and the lowest that it reached in that way led DFT to a higher form. 12 further starting structures for DFT had two opposite C inside the vacancy as a dimer, which published calculations find lowest in rock-salt carbides of Ti, Zr, Hf and V, though not of Nb or Ta (Smirnova et al., arXiv:2310.04841). One of those gave the lowest form. In our tests on two such carbides, the dimer fell by 1.6 and 1.9 eV against the symmetric vacancy between supercells of 64 and 216 atoms. So a lone vacancy may cost less than it does here, and dimers in unlike supercells can't be compared closely. Also relaxed: Ti1 from a starting structure with a dimer, 0.11 eV higher (its largest move is C's 2.30 Å and its shortest new contact is C–C at 1.47 Å); Ti3 from a starting structure with a dimer, 0.18 eV higher (its largest move is C's 2.28 Å and its shortest new contact is C–C at 1.47 Å); Ti3 from a starting structure with a dimer, 0.21 eV higher (its largest move is C's 2.27 Å and its shortest new contact is C–C at 1.47 Å); Ti3 from a starting structure with a dimer, 0.32 eV higher; Ti2 from a starting structure with a dimer, 0.33 eV higher; Ti2 from a starting structure with a dimer, 0.36 eV higher; Ti2 from a starting structure with a dimer, 0.46 eV higher; Ti2 from a starting structure with a dimer, 0.52 eV higher; Ti1 from a starting structure with a dimer, 0.55 eV higher; Ti1 from a starting structure with a dimer, 0.58 eV higher; Ti2 from a pushed guess, 1.14 eV higher; Ti3 from a pushed guess, 1.20 eV higher; and 4 more. Part of that comparison is only on the relaxation's coarser k-points."]}, "run_times": {"this_property": ["The learned potential PET-OMat, relaxations of a supercell with a vacancy (95 atoms, 3 defect positions): 73 s on 16 vCPUs (AMD EPYC).", "r²SCAN relaxation in a fixed cell, 19 runs (3×3×3 k-mesh): from 43 s to 2.8 min (both of those: 95 atoms, 6 steps) on 16 vCPUs (AMD EPYC), summing to 31 min.", "r²SCAN single point, 42 runs: from 16 s (12 atoms, 1,440 k-points) to 3.6 min (95 atoms, 3×3×3 k-mesh, spin-polarised) on 16 vCPUs (AMD EPYC), summing to 83 min.", "r²SCAN single point (12 atoms, 216 k-points): 9 s on 4 vCPUs (AMD EPYC).", "Together these used 31 vCPU-hours.", "Its runs, timed or not, include those on the perfect crystal, but not any shared ones behind its element's energy."]}}